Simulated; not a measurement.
{"formula": "MgCoIO6", "space_group": "P312", "property": "spin–orbit splittings at the band edges", "method": {"name": "r²SCAN with spin–orbit coupling", "program": "dft", "known_error": "In our tests on 11 semiconductors with no atom heavier than tellurium, r²SCAN's split-off energies were typically 5% under the measured ones (in Carrier and Wei, arXiv:cond-mat/0403409), while its gaps are usually too narrow, and its spin splittings have had only one test against measurement (Sakano et al., arXiv:1205.3005)."}, "notes": ["The bands, and so the gap, were made self-consistent with spin–orbit coupling, with no atom moved.", "Coordinates of k are in the reciprocal axes of the conventional cell.", "The remaining notes are on the crystal's structure and ground state.", "The gap in r²SCAN is typically 20 to 30% too narrow, by our tests."], "structure": {"cell": {"a": 4.905, "c": 4.544}, "sites": [["Mg", "1a", 0, 0, 0], ["Co", "1d", "1/3", "2/3", 0.5], ["I", "1f", "2/3", "1/3", 0.5], ["O", "6l", 0.3566, 0.0005, 0.7282]], "relaxed_in": "r²SCAN", "starting_structure": "a calculated one, made by putting other elements into a structure from the Materials Project or the Crystallography Open Database and relaxing it with the learned potential PET-OMat"}, "values": {"r²SCAN_gap_without_the_coupling_eV": 2.13, "r²SCAN_gap_with_the_coupling_eV": 2.12, "valence_top_at": "near k = (0.33, 0.33, 0.33)", "conduction_bottom_at": "near k = (0.67, −0.33, 0.37)", "valence_spin_splitting_meV": 9, "conduction_spin_splitting_meV": 14}, "ground_state": {"method": "r²SCAN", "program": "dft", "energy_above_hull_meV_per_atom": 0, "magnetic_order": "none"}, "notes_on_the_results": {"notes": ["Without the coupling, neither edge is a threefold level that lies clear of the other bands, so no split-off energy is given.", "Spins at the valence edge: the band's two branches lie 8.5 meV apart. The edge is a valley away from the k-points at which time reversal makes them meet, so it has no linear coefficient.", "Spins at the conduction edge: the band's two branches lie 14 meV apart, with their spins along [0 0 1]. The edge is a valley away from the k-points at which time reversal makes them meet, so it has no linear coefficient."]}, "run_times": {"this_property": ["r²SCAN+SOC single point with band energies (9 atoms, 5×5×5 k-mesh, with a search for the band edges over many further k-points): 8 s on 16 vCPUs (AMD EPYC)."]}}